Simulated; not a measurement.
{"formula": "PbOsO3", "space_group": "Fd-3m", "property": "electric field gradients and quadrupole couplings", "method": {"name": "r²SCAN", "program": "dft", "known_error": "These runs use the DFT code's usual PAW data, as the ground state did."}, "notes": ["The gradients are for atoms at rest. Vzz is the tensor's principal value of largest size. A coupling is the size of eQVzz/h, for the isotope's tabulated quadrupole moment Q (Stone, IAEA, INDC(NDS)-0833, 2021).", "Spin–orbit coupling is left out, which can move the gradients at and beside Pb and Os. In our tests it moved some heavy elements' by next to nothing, and Bi's in Bi₂Se₃ by over half.", "We haven't compared a gradient at Pb and Os with measurement, so the known error doesn't cover it.", "The gradient at Os depends on how its open d shell is filled, which spin–orbit coupling, left out here, can change. In our tests on four salts of Fe with nearly degenerate d orbitals, the splittings were mostly 1.6 to 3 times too large.", "The remaining notes are on the crystal's structure and ground state.", "Without a U, r²SCAN can turn an insulating oxide or halide with moments into a metal.", "The magnetic orders were compared without spin–orbit coupling, which is strong on Os, and can change which is lowest.", "r²SCAN can give a metal moments that are too large, or that the real one lacks, and can choose the wrong order."], "caution": "Some of these results are doubtful; see the notes after them.", "values": {"sites": {"Pb": {"Vzz_1e21_V_per_m2": -35.7, "asymmetry": 0.07}, "Os": {"Vzz_1e21_V_per_m2": -10.7, "asymmetry": 0.62, "Vzz_axis": "along ⟨111⟩", "isotope": "189Os", "quadrupole_coupling_size_MHz": 222, "highest_NQR_line_MHz": 118}, "O": {"Vzz_1e21_V_per_m2": 6.03, "asymmetry": 0.58, "isotope": "17O", "quadrupole_coupling_size_MHz": 3.73, "highest_NQR_line_MHz": 1.06}}}, "structure": {"origin_choice": 2, "cell": {"a": 10.342}, "sites": [["Pb", "16c", 0, 0, 0], ["Os", "16d", 0.5, 0.5, 0.5], ["O", "48f", 0.4308, 0.125, 0.125]], "relaxed_in": "r²SCAN", "starting_structure": "a calculated one from the Materials Project"}, "ground_state": {"method": "r²SCAN", "program": "dft", "energy_above_hull_meV_per_atom": 71, "magnetic_order": "antiferromagnetic"}, "notes_on_the_results": {"notes": ["By Löwdin's projections in the DFT code, Os's d orbitals hold 5.90 electrons, and dxy + dx²−y² − (dxz + dyz)/2 − dz² is −0.19, with z along the axis of Vzz. These counts move charge from anions to cations, so they compare only between sites with like neighbours, and to about 0.03 electron. A positive imbalance makes Vzz more positive, but uneven p orbitals, which aren't counted, often outweigh it.", "At Pb and O, a coarser mesh of k-points may change the gradient by up to a quarter, or by 0.04 × 10²¹ V/m² where it is small.", "The gradients are those of the magnetic state, whose order, uneven filling of the orbitals or slight distortion can give a site a gradient or an asymmetry that the structure's symmetry forbids. Where it makes a site's atoms differ, the largest is given. Vzz runs from +5.42 to +6.03 at O. An NQR line leaves out the hyperfine field of that order, which would split it.", "The remaining notes are on the crystal's structure and ground state.", "In its magnetic order, a distortion shifts atoms by up to 0.06 Å, which is averaged out in the structure that is given."]}, "run_times": {"this_property": ["r²SCAN single point with electric field gradients (40 atoms, 245 k-points, spin-polarised): 53 s on 16 vCPUs (Intel Xeon).", "r²SCAN single point with electric field gradients on a coarser k-mesh as a check (40 atoms, 96 k-points, spin-polarised): 2.1 min on 4 vCPUs (Intel Xeon).", "r²SCAN single point (40 atoms, 245 k-points, spin-polarised): 3.1 min on 16 vCPUs (AMD EPYC).", "Together these used 72 vCPU-minutes."]}}